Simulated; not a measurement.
{"formula": "WMo2", "space_group": "Cmcm", "property": "Bader charges", "method": {"name": "r²SCAN, with Bader's analysis of the density", "program": "our DFT code", "known_error": "In our tests on over 100 crystals, our DFT code's and VASP's mean charges of an element differed by 0.01 e in the median, and by about 0.3 e at most, in perchlorates, where our DFT code's match a calculation with all the electrons."}, "notes": ["Sites are numbered by element in the order of the structure's list, and are given only where an element's atoms differ by 0.05 e or more.", "A Bader charge is not an oxidation state: in a salt it's usually smaller, and in an alloy it also counts how the atoms share the space.", "Our own script averages the atoms' charges, and gives any maximum of the density on a bond between two like atoms of a non-metal or metalloid to those atoms.", "Electrons between the atoms, as in an electride, count as an atom's unless the density has a maximum there.", "The values leave out spin–orbit coupling."], "values": {"mean_charges_e": {"W": -0.17, "Mo": 0.09}, "charges_of_unlike_sites_e": {"Mo1": 0.12, "Mo2": 0.05}, "mean_basin_volumes_Å3": {"W": 16.8, "Mo": 15.2}}, "structure": {"cell": {"a": 4.463, "b": 9.471, "c": 4.466}, "sites": [["W", "4c", 0, 0.0836, 0.25], ["Mo", "4c", 0, 0.4168, 0.25], ["Mo", "4c", 0, 0.7503, 0.25]], "relaxed_in": "r²SCAN", "starting_structure": "a calculated one from the Alexandria database"}, "ground_state": {"method": "r²SCAN", "program": "our DFT code", "energy_above_hull_meV_per_atom": 9, "magnetic_order": "none"}, "run_times": {"this_property": ["Our DFT code, r²SCAN single point with Bader charges (6 atoms, 972 k-points): 53 s on 4 vCPUs (Intel Xeon)."]}}